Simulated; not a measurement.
{"property": "capture of carriers at a defect's level", "host": "zinc-blende GaP", "formula": "GaP", "space_group": "F-43m", "defect": "Cu on a site of Ga", "symbol": "Cu_Ga", "level": "(0/-1)", "series": ["Capture at the levels of Cu_Ga in zinc-blende GaP", "Capture at the (0/-1) level of Cu_Ga in zinc-blende GaP, alone and with a neighbouring defect", "Capture at the (0/-1) level of defects on a site of Ga in zinc-blende GaP", "Capture at the (0/-1) level of Cu on a cation's site, in several hosts"], "method": "Every value is calculated by DFT, and not measured, in our plane-wave PAW DFT code. Each is under its method's name: the screened hybrid HSE06; DD-r²SCAN, which is r²SCAN with a share of 1/ε∞ = 0.107 of unscreened exact exchange; the middle-range hybrid HISS; or plain r²SCAN, whose gap is too narrow. The cell has 216 sites, on r²SCAN's lattice, with one mean-value k-point and smooth cutoffs centred on 360 eV (HSE06 and HISS) and 450 eV (DD-r²SCAN and r²SCAN). Each charge's start came from a search of many sites, shapes and spins in r²SCAN and HSE06. HSE06 relaxed those starts. To find two states that a downhill path joins, one charge's structure is then given the other charge and relaxed. Each method relaxed both states at those spins, and followed each along the line through the minima, with closed shells kept unpolarised. Lower electronic states were searched for at both minima's structures, and not at the other points. The points take a looser SCF tolerance than the default, which moved a test's energy by under 0.2 meV. Where the carrier leaves its orbital on the defect, the difference of the two curves is extended as a straight line. Levels have Kumagai and Oba's correction (Phys. Rev. B 89, 195205), and count from that method's own band edges. The ions beyond the cell are added, as a second vibration that a point charge displaces, to the relaxation energies, Huang–Rhys factors, light, barriers and cross-sections. Cross-sections follow Alkauskas, Yan and Van de Walle (Phys. Rev. B 90, 075202), on each method's anharmonic curves. All take HSE06's electron–phonon coupling with the bands within 26 meV of the edge, uncorrected for the cell's charge, and a point charge's Sommerfeld factor at HSE06's harmonic mean mass. That analysis is by our own code. There is no spin–orbit coupling, dispersion term, vibrational entropy or narrowing of the gap by vibrations.", "lab_check": {"result": "This kind missed most of the marks that were set before it was compared with measurements. Only its levels passed. The figures are HSE06's, mostly for Si, Ge and GaN, and no gate oxide or silicon nitride was checked.", "levels": "Passed in HSE06 and DD-r²SCAN, and missed in the other two. 55 of 57 were found, and missed by 0.13 eV on average (10% of the gap), and by up to 0.67. DD-r²SCAN's missed by 0.13, HISS's by 0.18 and r²SCAN's by 0.28. Differences within a host missed by 0.14 eV, which is 90% of their mean size, though those over 0.2 eV had the right sign in 93% of pairs. The only three in oxides (Ga₂O₃ and ZnO) were all about 0.4 eV too shallow (34 to 71% of their depth). HSE06's gaps of GaN and AlN are 8% too narrow, and the other hybrids' 5 to 16% too wide. Oxides' gaps may be further off.", "relaxation_energies": "Missed. 20 were too large by 0.17 eV on average (53% of the measured mean), as an offset and not a factor, and the other hybrids' were larger still. In GaN about 0.07 eV of that comes from how the measured ones are defined. Changes within a host were good to 28%, and those over 0.1 eV had the right sign in 96% of pairs. Ten phonon energies were 37% too low, largely as they leave out the ions beyond the cell.", "light": "Missed. All 16 energies were too low, by 0.45 eV on average (17%; DD-r²SCAN's missed by 12% and HISS's by 11%) and by up to 1.3 in ZnO, though changes over 0.2 eV within a host all had the right sign. Ten widths in GaN were within 11% on average, but their order was unreliable.", "cross_sections": "Missed badly. 30 of 44 got a value. The 16 that release under three times their relaxation energy were off by a median factor of 10, and by up to 10⁵. The other 14 were off by a median factor of about 6,000, and by up to 10¹⁰ or more, nearly all too low, as were all 7 at attractive centres.", "barriers": "Missed. The cross-sections' own had a value for only 11, which missed by 0.02 eV on average, or as much as their size. Of the 16 classical barriers on the curves, 8 were under 0.1 eV, and the rest were 0.12 to 2.3 eV. So a high barrier or a small cross-section here doesn't show that the real capture is slow."}, "known_error": "A random sample, of 69 levels of 25 defects, was repeated in HSE06 in a cell about twice as large, at one k-point. In gaps over 2 eV the levels moved by 0.3% of the gap on average, the relaxation energies by 1.5% of their mean and the barriers by 5% of theirs. In narrower gaps those were 1.3%, 7% and 27%, the last mostly in a few cases. Cross-sections typically moved under twofold, but at worst by over 10⁵ (in Ge). By the later, fuller set of those repeats, about one in nine distances between the minima, and one in seven Huang–Rhys factors, moved by 10% or more. Searching 26 crossings in all coordinates changed their barriers by about 20% of their mean, and lowered 5 by over 0.1 eV. In a small cell, VASP's HSE06 repeated 172 sums of the two relaxation energies to 0.3% of their mean in the wider gaps, and to 0.5% in the narrower. In one more it ended in another electronic state, and was 55% higher. A barrier that rests on an extended curve is rough. Searching 47 defects again, with three times the random moves, found a state that was over 0.1 eV lower at 5 of their 154 stable charges (3%), all in oxides.", "definitions": "Q is the mass-weighted distance along the straight line from the higher charge's minimum (x = 0) to the lower's (x = 1). A charge's relaxation energy is its energy at the other's structure above its own minimum. Its phonon energy is from the cell's curvature along Q about that minimum, and its Huang–Rhys factor counts the phonons in its relaxation. A barrier on the curves is the least classical energy at which the two states meet, with the carrier at its band's edge. Tunnelling or a crossing off the line can make a real activation energy far lower, and a repulsive centre's field adds to it. Marcus's is (released − λ)²/4λ, for the mean relaxation energy λ, where the two are within twofold. A capture is inverted if it releases more than the final charge's relaxation energy. Light's energies are vertical ones, between the level and that band's edge. They're given where they lie in the gap and both charges keep the carrier on the defect, and don't show that it glows. A width is at half height, for a Gaussian. It takes one vibration along the line for all those in the cell, and so is narrower than they would give wherever soft and stiff ones both take part. A cross-section is for direct capture by many phonons alone, into one final structure, and is the coefficient over √(3kT/m), with the density-of-states mass. It leaves out capture through excited or hydrogen-like states, other vibrations, Auger capture and light, so a real one can be far larger. The carrier is taken to be in its band, though many oxides trap holes by themselves. A host's atom between the sites, with an empty site beside it, has sometimes just swung aside by about 1 Å, with its bonds whole. A small v is a vacancy.", "notes_with_values_in_HSE06_unless_they_name_another_method": ["Some of these results are doubtful; see the notes after them."], "band_gap_eV": {"HSE06": 2.26, "DD-r²SCAN": 2.35, "HISS": 2.54, "r²SCAN": 1.85}, "level_above_valence_band_eV": {"HSE06": 0.32, "DD-r²SCAN": 0.4, "HISS": 0.38, "r²SCAN": 0.27}, "distance_between_the_minima_u½Å": {"HSE06": 1.6, "DD-r²SCAN": 1.5, "HISS": 1.7, "r²SCAN": 1.28}, "longest_move_of_an_atom_Å": {"HSE06": 0.07, "DD-r²SCAN": 0.07, "HISS": 0.07, "r²SCAN": 0.06}, "part_of_each_relaxation_energy_from_ions_beyond_the_cell_eV": 0.02, "states": [{"charge": 0, "net_spin_μB": 2, "structure_in_HSE06": "One Cu lies on a 4-fold site of Ga, with 4 P at 2.27 to 2.32 Å.", "relaxation_energy_eV": {"HSE06": 0.1, "DD-r²SCAN": 0.1, "HISS": 0.13, "r²SCAN": 0.07}, "phonon_energy_meV": {"HSE06": 16, "DD-r²SCAN": 17, "HISS": 18, "r²SCAN": 16}, "Huang_Rhys_factor": {"HSE06": 5.3, "DD-r²SCAN": 4.8, "HISS": 6.6, "r²SCAN": 3.6}}, {"charge": -1, "net_spin_μB": 1, "structure_in_HSE06": "One Cu lies on a 4-fold site of Ga, with 4 P at 2.30 Å.", "relaxation_energy_eV": {"HSE06": 0.12, "DD-r²SCAN": 0.11, "HISS": 0.15, "r²SCAN": 0.08}, "phonon_energy_meV": {"HSE06": 18, "DD-r²SCAN": 18, "HISS": 19, "r²SCAN": 17}, "Huang_Rhys_factor": {"HSE06": 5.7, "DD-r²SCAN": 5.2, "HISS": 6.9, "r²SCAN": 3.9}}], "electron_capture": {"reaction": "Cu_Ga(0) + e⁻ → Cu_Ga(-1)", "centre": "neutral", "energy_released_eV": {"HSE06": 1.94, "DD-r²SCAN": 1.95, "HISS": 2.16, "r²SCAN": 1.58}, "barrier_rests_on_an_extended_curve_in": "HSE06, DD-r²SCAN, HISS and r²SCAN", "barrier_on_the_curves_eV": {"HSE06": "over 2.5", "DD-r²SCAN": "over 2.5", "HISS": "over 2.5", "r²SCAN": "over 2.5"}, "Marcus's_barrier_eV": {"HSE06": "over 2.5", "DD-r²SCAN": "over 2.5", "HISS": "over 2.5", "r²SCAN": "over 2.5"}, "emitted_light_eV": {"HSE06": 1.82, "DD-r²SCAN": 1.84, "HISS": 2.01, "r²SCAN": 1.49}, "its_width_at_0_K_eV": {"DD-r²SCAN": 0.12, "HISS": 0.13, "r²SCAN": 0.11}, "absorbed_light_that_frees_the_carrier_eV": {"HSE06": 2.04, "DD-r²SCAN": 2.05, "HISS": 2.29, "r²SCAN": 1.65}, "doubts_on_the_cross_section": "In HSE06 the capture releases over three times its relaxation energy, where one vibration gives far too little, and other routes usually take over.", "direct_multiphonon_cross_section_at_300_K_cm²": {"HSE06": "under 1e-24", "DD-r²SCAN": "under 1e-24", "HISS": "under 1e-24", "r²SCAN": "under 1e-24"}, "in_HSE06": {"coupling_eV_per_u½Å": 0.0038, "coupling_taken_at": "Cu_Ga(-1)", "Sommerfeld_factor_at_300_K": 1.0}}, "hole_capture": {"reaction": "Cu_Ga(-1) + h⁺ → Cu_Ga(0)", "centre": "attractive", "energy_released_eV": {"HSE06": 0.32, "DD-r²SCAN": 0.4, "HISS": 0.38, "r²SCAN": 0.27}, "barrier_rests_on_an_extended_curve_in": "HSE06, DD-r²SCAN, HISS and r²SCAN", "Marcus's_barrier_eV": {"HSE06": 0.1, "DD-r²SCAN": 0.23, "HISS": 0.1, "r²SCAN": 0.12}, "emitted_light_eV": {"HSE06": 0.22, "DD-r²SCAN": 0.31, "HISS": 0.25, "r²SCAN": 0.2}, "its_width_at_0_K_eV": {"HSE06": 0.11, "DD-r²SCAN": 0.11, "HISS": 0.13, "r²SCAN": 0.1}, "absorbed_light_that_frees_the_carrier_eV": {"HSE06": 0.44, "DD-r²SCAN": 0.51, "HISS": 0.53, "r²SCAN": 0.35}, "doubts_on_the_cross_section": "In HSE06 the capture releases over three times its relaxation energy, where one vibration gives far too little, and other routes usually take over. The coupling was taken at a minimum beyond the stretch over which the curves follow one orbital, so it may be another orbital's. The coupling is that of one of several orbitals of nearly the same energy, so the carrier's own may differ. An attractive centre often captures much faster through its hydrogen-like states.", "direct_multiphonon_cross_section_at_300_K_cm²": {"HSE06": 9.1e-15, "DD-r²SCAN": 3.6e-16, "HISS": 8.3e-15, "r²SCAN": 7.3e-15}, "its_range_among_the_hybrids_in_decades": 1.4, "in_HSE06": {"coupling_eV_per_u½Å": 0.024, "coupling_taken_at": "Cu_Ga(0)", "Sommerfeld_factor_at_300_K": 6.8, "coefficient_at_300_K_cm³_per_s": 1.3e-07, "cross_section_cm²": {"150 K": 4.8e-15, "450 K": 1.5e-14}, "its_activation_energy_near_300_K_eV": 0.03}}, "agreement_between_methods": {"the_level_lies": {"in the gap's lower half": "HSE06, DD-r²SCAN, HISS and r²SCAN"}, "the_lower_barrier_on_the_curves_is": {"the hole's": "HSE06, DD-r²SCAN, HISS and r²SCAN"}, "the_electron's_capture_is": {"inverted": "HSE06, DD-r²SCAN, HISS and r²SCAN"}, "the_hole's_capture_is": {"inverted": "HSE06, DD-r²SCAN, HISS and r²SCAN"}, "range_of_λ_among_the_hybrids_as_percent_of_its_mean": 33}, "atoms_in_HSE06": {"orbital_that_takes_the_carrier": "By Löwdin's projections at x = 0.5 and one k-point, which can make like atoms differ, it has 24% on P2 (mostly p), 14% on Cu1 (mostly d), 8% on P3 (mostly p) and 6% on P4 (mostly p), and 15% on the half of the atoms that is furthest from the defect.", "bonds_and_near_distances_that_change_most_Å_from_0_to_-1": ["Ga1–P2 2.370 → 2.330", "Ga3–P2 2.370 → 2.334", "Ga2–P3 2.370 → 2.335", "Ga4–P4 2.369 → 2.338", "P1–Cu1 2.270 → 2.300", "P3–Cu1 2.315 → 2.297"], "columns": "atom | place at x = 0, in Å from the defect's middle | move to x = 1, in Å | moments at x = 0 and 1, in μB | Bader charges likewise", "nearest_atoms": ["Cu1 | 0.00 0.00 0.00 | 0.04 -0.03 0.01 | 0.39 0.31 | 0.32 0.33", "P1 | -1.31 1.31 -1.31 | 0.01 -0.01 0.01 | 0.04 0.02 | -0.91 -0.91", "P2 | 1.38 -1.38 -1.25 | -0.01 0.00 -0.05 | 0.23 0.02 | -0.80 -0.91", "P3 | 1.38 1.25 1.38 | -0.06 0.01 0.03 | 0.23 0.15 | -0.80 -0.82", "P4 | -1.25 -1.38 1.38 | 0.00 0.05 0.03 | 0.23 0.17 | -0.80 -0.81", "Ga1 | 0.03 -2.73 -2.66 | 0.05 -0.01 -0.03 | 0.02 0.01 | 0.96 0.96", "Ga2 | 0.03 2.66 2.73 | 0.01 0.01 0.03 | 0.02 0.01 | 0.96 0.96", "Ga3 | 2.73 -0.03 -2.66 | 0.00 -0.05 -0.02 | 0.02 0.01 | 0.96 0.96", "Ga4 | -2.66 -0.03 2.73 | -0.01 -0.01 0.02 | 0.02 0.01 | 0.96 0.96"]}, "curves_in_HSE06": {"columns": "x | Q in u½Å | the cell's energy in eV above its own minimum, of Cu_Ga(0) | of Cu_Ga(-1). Brackets mark a point that the curve leaves out, as one charge's electrons are changing their state there or before it, and a dash one that wasn't obtained.", "points": ["-5.64 | -9.01 | 2.584 | –", "-4.10 | -6.55 | 1.391 | –", "-2.68 | -4.27 | 0.599 | –", "-1.31 | -2.10 | 0.144 | (0.282)", "0.00 | 0.00 | 0.000 | (0.092)", "0.25 | 0.40 | 0.005 | 0.052", "0.50 | 0.80 | 0.020 | 0.023", "0.75 | 1.20 | 0.045 | 0.006", "1.00 | 1.60 | 0.079 | 0.000", "2.22 | 3.55 | (0.357) | 0.142", "3.51 | 5.61 | (0.863) | 0.603", "4.81 | 7.69 | – | 1.401", "6.19 | 9.88 | – | 2.599"]}, "host_crystal": {"primitive_cell_Å": ["2.7260 -2.7260 0.0000", "-2.7260 0.0000 -2.7260", "2.7260 2.7260 0.0000"], "supercell_matrix": [[-3, -6, -3], [-3, 0, 3], [-3, 0, -3]], "nearest_image_Å": 16.4, "means_over_directions_in_r²SCAN": {"optical_permittivity": 9.38, "static_permittivity": 11.4, "mean_longitudinal_optical_phonon_meV": 49}, "masses_of_one_band_and_valley_in_HSE06": {"electron": {"density_of_states": 0.38, "harmonic_mean": 0.3}, "hole": {"density_of_states": 0.66, "harmonic_mean": 0.23}}}, "notes_on_the_results": {"notes_with_values_in_HSE06_unless_they_name_another_method": ["In HSE06 the carrier changes its orbital on the defect between the minima. The curves keep to one orbital, so barriers beyond that change are less sure.", "In this host bonds that should be equal can come out slightly unequal. "]}, "run_times": ["HSE06 relaxation and search for lower electronic states in our DFT code, 3 runs (216 atoms): 49 to 81 s each on one H100.", "HSE06 in our DFT code: both charges' relaxations, the points of both curves, and the searches for lower electronic states (216 atoms): 667 s on one H100.", "HSE06 relaxation of the perfect supercell, and band edges in the primitive cell, in our DFT code (216 atoms): 11 s on one H200.", "HSE06 electron–phonon couplings with the band edges in our DFT code (216 atoms): 451 s on one H100.", "DD-r²SCAN in our DFT code: both charges' relaxations, the points of both curves, and the searches for lower electronic states (216 atoms): 678 s on one H100.", "DD-r²SCAN relaxation of the perfect supercell, and band edges in the primitive cell, in our DFT code (216 atoms): 14 s on one H200.", "HISS in our DFT code: both charges' relaxations, the points of both curves, and the searches for lower electronic states (216 atoms): 623 s on one H100.", "HISS relaxation of the perfect supercell, and band edges in the primitive cell, in our DFT code (216 atoms): 25 s on one H200.", "r²SCAN in our DFT code: both charges' relaxations, the points of both curves, and the searches for lower electronic states (216 atoms): 4,959 s on 32 vCPUs (Intel Xeon Platinum 8488C).", "r²SCAN relaxation of the perfect supercell, and band edges in the primitive cell, in our DFT code (216 atoms): 47 s on 32 vCPUs (Intel Xeon)."]}